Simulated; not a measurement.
{"formula": "AgZn3", "space_group": "Pmm2", "property": "Bader charges", "method": {"name": "r²SCAN, with Bader's analysis of the density", "program": "our DFT code", "known_error": "In our tests on over 100 crystals, our DFT code's and VASP's mean charges of an element differed by 0.01 e in the median, and by about 0.3 e at most, in perchlorates, where our DFT code's match a calculation with all the electrons."}, "notes": ["Sites are numbered by element in the order of the structure's list, and are given only where an element's atoms differ by 0.05 e or more.", "A Bader charge is not an oxidation state: in a salt it's usually smaller, and in an alloy it also counts how the atoms share the space.", "Our own script averages the atoms' charges, and gives any maximum of the density on a bond between two like atoms of a non-metal or metalloid to those atoms.", "Electrons between the atoms, as in an electride, count as an atom's unless the density has a maximum there."], "structure": {"cell": {"a": 2.83, "b": 4.357, "c": 4.818}, "sites": [["Ag", "1a", 0, 0, 0], ["Zn", "1b", 0, 0.5, 0.3383], ["Zn", "1c", 0.5, 0, 0.4975], ["Zn", "1d", 0.5, 0.5, 0.8252]], "relaxed_in": "r²SCAN", "starting_structure": "a calculated one from the Alexandria database"}, "values": {"mean_charges_e": {"Ag": -0.32, "Zn": 0.11}, "charges_of_unlike_sites_e": {"Zn1": 0.07, "Zn2": 0.12, "Zn3": 0.13}, "mean_basin_volumes_Å3": {"Ag": 17.5, "Zn": 14.0}}, "ground_state": {"method": "r²SCAN", "program": "our DFT code", "energy_above_hull_meV_per_atom": 8, "magnetic_order": "none"}, "run_times": {"this_property": ["Our DFT code, r²SCAN single point with Bader charges (4 atoms, 3,520 k-points): 1.8 min on 4 vCPUs (Intel Xeon)."]}}